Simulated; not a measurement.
{"material": "amorphous Ti₈₉Si₁₁ oxide", "nominal_atomic_percent": {"O": 66.67, "Si": 3.67, "Ti": 29.67}, "how_its_cells_were_made": "The learned potential PET-MAD-S 1.6 cooled 6 melts of about 100 atoms (starting temperature 2600 to 3300 K) at 58 to 72 K/ps, with its pressure corrected to DFT's, to 45% of their starting temperature, and then to 300 K in a few ps. VASP, in r²SCAN+rVV10 without spin, then relaxed each glass's atoms and volume at 0 K. Springs kept the hot anions from pairing. So fast a quench leaves more disorder than a real glass has, and the composition may really crystallise or unmix.", "cell": "Number 5 of 6. One cell's values scatter about the glass's.", "atoms_in_the_cell": {"O": 66, "Si": 3, "Ti": 30}, "structure": {"method": "A learned potential's quench, last relaxed in r²SCAN+rVV10 by our DFT code.", "cubic_cell_side_angstrom": 10.472, "positions_angstrom": {"O": [[4.92, 5.79, 7.13], [2.76, 8.61, 0.14], [6.58, 1.48, 7.27], [8.17, 6.46, 10.31], [9.73, 8.25, 8.63], [1.05, 3.51, 6.04], [9.7, 3.68, 7.73], [3.0, 1.43, 6.84], [9.31, 1.67, 4.98], [2.18, 4.08, 8.35], [4.3, 6.87, 1.62], [7.17, 0.17, 4.49], [3.03, 1.51, 9.52], [1.71, 3.05, 3.74], [0.13, 5.46, 9.71], [1.69, 9.66, 8.4], [9.9, 4.55, 4.51], [3.7, 1.79, 4.43], [6.55, 7.98, 3.1], [6.22, 5.7, 5.1], [9.35, 9.92, 3.61], [9.78, 5.35, 1.76], [6.82, 0.58, 2.22], [0.5, 8.66, 6.07], [0.85, 6.44, 3.71], [5.06, 0.14, 5.82], [0.57, 1.47, 9.65], [8.72, 7.17, 5.0], [0.23, 8.82, 0.62], [6.33, 8.49, 5.6], [0.52, 1.07, 6.74], [5.78, 7.49, 9.89], [7.61, 5.47, 3.0], [8.97, 7.81, 2.61], [6.1, 5.46, 1.13], [4.2, 5.33, 9.76], [8.64, 9.49, 6.16], [8.32, 3.56, 0.21], [0.56, 3.36, 0.71], [4.78, 10.27, 0.79], [3.32, 8.49, 6.2], [1.32, 0.35, 4.44], [7.84, 4.11, 5.91], [6.93, 4.33, 8.39], [8.0, 9.16, 0.33], [8.41, 1.52, 9.15], [4.86, 2.89, 8.17], [1.96, 7.02, 8.42], [9.32, 0.94, 1.53], [4.93, 1.96, 2.35], [7.92, 2.92, 3.12], [2.18, 0.65, 1.58], [4.28, 7.05, 4.11], [2.32, 8.47, 2.78], [7.76, 6.9, 7.6], [2.46, 5.9, 5.87], [6.89, 9.35, 8.21], [1.78, 5.91, 1.19], [3.94, 3.76, 6.03], [5.13, 4.42, 3.51], [6.05, 2.0, 10.39], [4.45, 9.82, 3.43], [6.01, 2.45, 4.95], [3.08, 3.34, 1.32], [0.08, 6.25, 6.83], [2.93, 5.05, 3.61]], "Si": [[0.53, 5.0, 0.73], [5.02, 6.33, 0.22], [5.67, 1.08, 1.15]], "Ti": [[2.56, 6.74, 2.63], [1.88, 7.49, 6.68], [2.06, 2.05, 0.44], [6.86, 2.53, 8.85], [5.46, 0.86, 3.87], [6.85, 10.12, 6.66], [10.35, 10.38, 5.46], [3.54, 3.24, 3.01], [6.89, 3.94, 4.25], [7.99, 5.16, 0.99], [9.38, 7.77, 6.99], [5.82, 6.38, 2.95], [9.56, 3.28, 5.92], [1.33, 4.75, 4.64], [7.5, 8.02, 9.47], [1.31, 8.35, 9.59], [9.45, 2.09, 0.01], [7.92, 8.66, 4.23], [4.61, 8.76, 4.98], [4.79, 2.02, 6.46], [1.77, 0.95, 8.26], [9.34, 9.35, 1.52], [4.3, 5.38, 5.25], [8.39, 1.17, 3.27], [3.23, 9.63, 1.58], [6.84, 5.48, 7.0], [1.97, 1.82, 5.25], [3.94, 4.47, 8.16], [9.48, 6.26, 3.51], [0.56, 4.89, 8.04]]}}, "density": {"method": "The volume that VASP's r²SCAN+rVV10 gave after the learned potential's quench.", "known_error": "It was 4% from the measured density (root mean square) in 45 oxide glasses and dense films.", "g_per_cm3": 3.73}, "thermal_conductivity": {"method": "Calculated by the harmonic theory of Allen and Feldman, in r²SCAN+rVV10 without spin, by our plane-wave PAW DFT code. That relaxed the cell's atoms again at its volume, to 0.003 eV/Å, and found its force constants by perturbation theory, at 500 eV and Γ. They were interpolated to 4×4×4 wavevectors, with the long-ranged forces of the Born charges. A mode's diffusivity sums its couplings to the others by the heat flux, and we gave that sum's delta function a Gaussian's standard deviation of 1.3 meV, which is four spacings of the lower half of the modes. The modes have Bose–Einstein statistics, and the structure is frozen at every temperature. Anharmonicity, the long free paths of sound waves, any electrons' heat and a film's interfaces are left out.", "known_error": "It usually reads low, and it failed its check on films. For about 55 bulk oxide glasses at room temperature, it gave a median 0.8 of the measured value, and 0.65 to 1.1 for eight in ten. About a quarter of those were measured as diffusivities, which we multiplied by our own heat capacities. For 19 oxide and nitride films the median was 0.8 too, but that range was 0.5 to 1.6, and it predicted the changes between one laboratory's films no better than assuming none. In–Zn and In–Ga–Zn oxides read 0.45 to 0.75, and no oxide of Hf or Zr could be checked. Other temperatures are nearly unchecked, and the cold values can be much lower still, as Si₃N₄'s was at 100 K.", "at_300_k_w_per_m_k": 1.07, "along_x_y_and_z_at_300_k_w_per_m_k": [1.12, 1.06, 1.03], "by_temperature_w_per_m_k": {"100 K": 0.467, "150 K": 0.695, "200 K": 0.862, "250 K": 0.983, "300 K": 1.07, "400 K": 1.18, "500 K": 1.25, "600 K": 1.29}}, "dielectric_response": {"method": "Perturbation theory in r²SCAN+rVV10 by our DFT code, on a shifted 2×2×2 mesh, with the ions' part from the harmonic modes at Γ. One soft mode can dominate that part in a cell.", "known_error": "These weren't themselves checked against measurements. In 356 oxide cells both constants were a median 2% above those of a method in VASP, whose static constant erred by about 25% against measured oxides. That one was 1.6 to 1.8 times too high for five of nine films with much La or Zr, and only 0.4 to 0.6 of the four highest measured constants, those of Nb₂O₅, SrTa₂O₆, LaLuO₃ and a bismuth borate.", "electronic_dielectric_constant": 5.09, "static_dielectric_constant": 22.3, "mean_born_charges_e": {"O": -2.49, "Si": 4.17, "Ti": 5.07}}, "run_times": ["r²SCAN+rVV10 relaxation, perturbation theory with a field and Allen–Feldman sums in our DFT code (99 atoms): 557 s on 16 vCPUs (AMD EPYC)."]}